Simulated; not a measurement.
{"formula": "Ca3Pd2Zn3", "space_group": "Cmcm", "property": "orbital make-up of the electronic states", "method": {"name": "r²SCAN, with Löwdin's projections of the states", "program": "our DFT code", "known_error": "In our tests on 61 crystals, our DFT code and VASP agreed within 0.05 eV on a centre and 1 point on a share nine times in ten, but another choice of orbitals often changes a share by 10 to 60% of itself, and typically moves a centre by 0.1 eV, or by 0.3 for an early metal's d and 0.7 for a metal's p."}, "notes": ["Our DFT code projects the states on free atoms' orbitals, made orthogonal by Löwdin's method, and our own script averages over energy, so counts and shares are approximate.", "A shell's centre is the mean energy of the middle 80% of its filled states, over all its element's atoms, and its marks are the means around their 10% and 90% points. Its count includes its share of the bonds, so a formally empty shell has one too.", "In our tests against measurement (in arXiv:1505.05245 and arXiv:2007.11150), r²SCAN put the d states of Zn and Cd 1.6 to 3.2 eV too high.", "Energies are from the Fermi level, and states are counted down to −12 eV, or −17 for Zn 3d. A shell may have gaps between its marks, so its centre is a mean and needn't be a level. Weight in a distant band can pull a mark far out, and the centre too.", "Densities of states are of both spins, and are converged to about 5%, except beside narrow peaks and in dips. Those at the Fermi level are averaged over about 0.1 eV, so beside a steep edge they take in its tail.", "The empty d shell of Ca is projected on for the shares, and not for the counts.", "The d shell of Ca is wide enough to take in part of the neighbours' states, so its weight at the Fermi level can be too high."], "caution": "Some of these results are doubtful; see the notes after them.", "structure": {"cell": {"a": 4.405, "b": 10.428, "c": 15.077}, "sites": [["Ca", "4c", 0, 0.123, 0.25], ["Ca", "8f", 0, 0.413, 0.1049], ["Pd", "8f", 0, 0.2914, 0.6003], ["Zn", "4c", 0, 0.8206, 0.25], ["Zn", "8f", 0, 0.1244, 0.0351]], "relaxed_in": "r²SCAN", "starting_structure": "a calculated one from the Alexandria database"}, "values": {"filled_shells": {"Pd 4d": {"electrons_per_atom": 9.7, "centre_eV": -3.09, "lower_mark_eV": -4.1, "upper_mark_eV": -2.3}, "Zn 3d": {"electrons_per_atom": 10.0, "centre_eV": -7.37, "lower_mark_eV": -7.5, "upper_mark_eV": -7.2}}, "states_at_the_fermi_level_per_eV_per_atom": 0.47, "mean_states_per_eV_per_atom_in_ranges_from_the_fermi_level": {"−1.5 to 0 eV": 0.38, "−0.3 to 0 eV": 0.46, "0 to 0.3 eV": 0.52, "0 to 1.5 eV": 0.6}, "shares_at_the_fermi_level_percent": {"Ca 3d": 37, "Pd 4d": 6, "the rest": 56}, "states_at_the_fermi_level_per_eV_per_atom_of_its_element": {"Ca 3d": 0.47, "Pd 4d": 0.12, "Zn 3d": 0.006}}, "ground_state": {"method": "r²SCAN", "program": "our DFT code", "energy_above_hull_meV_per_atom": 21, "magnetic_order": "none"}, "notes_on_the_results": {"notes": ["Within 1.5 eV of the Fermi level the density of states, per eV and atom and averaged over about 0.1 eV, is highest (0.69) at +1.40 eV. Within 1.5 eV of the Fermi level it is lowest (0.26) at −1.45 eV.", "The rest of the states lies in shells that aren't named, such as most elements' outer s, or in no orbital, as between the atoms. At the Fermi level it is so large that the named shells are a poor description. Most metals' empty p shells aren't projected on, so their neighbours' counts and shares take in part of that weight."]}, "run_times": {"this_property": ["Our DFT code, r²SCAN single point with density of states, 2 runs (16 atoms, 243 k-points, 1,280-point k-mesh for the density of states): 45 to 79 s each on 16 vCPUs (AMD EPYC).", "Of these, the runs added for the analysis of the shells (methods run: r²SCAN) used 12 vCPU-minutes.", "Of these, the runs added for the analysis of the Fermi level (methods run: r²SCAN) used 21 vCPU-minutes.", "A calculation may also rest on runs that weren't added for it."]}}